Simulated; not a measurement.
{"formula": "HfTi3N4", "space_group": "Pm-3m", "property": "electron–phonon coupling and superconductivity", "method": {"name": "Harmonic phonons and their coupling to the electrons by linear response in PBEsol, with spin–orbit coupling, and then the isotropic Eliashberg equations, with an assumed μ* of 0.13, the conventional value (arXiv:cond-mat/9604124), which we take at the phonons' root mean square energy", "program": "dft", "known_error": "In our tests on 11 heavy superconductors it gave 0.4 to 3.4 times the measured transition temperatures, and typically 0.8 times."}, "notes": ["The mesh of phonons stands for a supercell 13 Å wide. The electrons' smearing of 0.4 eV, with which the phonons were calculated, can hide a weak charge-density wave.", "Our own script gets the gap at 0 K, which is Δ and not 2Δ, from the isotropic transition by Mitrović's fit, the coherence length from that gap, and the penetration depth from λ and the plasma energy, as means over directions for a crystal without defects.", "It's in PBEsol since the DFT code's linear response in r²SCAN doesn't take spin–orbit coupling."], "caution": "Some of these results are doubtful; see the notes after them.", "structure": {"cell": {"a": 4.325}, "sites": [["Hf", "1a", 0, 0, 0], ["Ti", "3c", 0, 0.5, 0.5], ["N", "1b", 0.5, 0.5, 0.5], ["N", "3d", 0.5, 0, 0]], "relaxed_in": "r²SCAN", "starting_structure": "an ordered model of a disordered alloy, made by putting other elements into a structure from the Materials Project or the Crystallography Open Database and relaxing it with the learned potential PET-OMat"}, "values": {"electron_phonon_coupling_lambda": 0.75, "lambda_by_the_element_that_moves": {"Hf": 0.11, "Ti": 0.45, "N": 0.19}, "three_lowest_branches_share_of_lambda_percent": 19, "most_strongly_coupled_share_of_the_zone_that_gives_half_of_lambda_percent": 38, "superconducting_temperature_K": 10, "superconducting_temperature_at_other_mu_star_K": {"0.10": 14, "0.16": 7.7}, "superconducting_temperature_anisotropic_K": 11, "superconducting_temperature_by_mcmillans_formula_K": 11, "superconducting_temperature_by_allen_and_dynes_formula_K": 12, "superconducting_gap_meV": 1.6, "gap_spread_percent": 37, "london_penetration_depth_nm": 34, "coherence_length_nm": 54, "sommerfeld_coefficient_with_phonon_enhancement_mJ_per_K2_per_mol_of_formula_units": 13, "states_of_both_spins_at_fermi_level_per_eV_per_atom": 0.41, "plasma_energy_eV": 7.7, "root_mean_square_fermi_speed_1e6_m_per_s": 0.74, "coupling_weighted_logarithmic_mean_phonon_energy_meV": 30, "coupling_weighted_root_mean_square_phonon_energy_meV": 38, "lambda_times_mean_square_phonon_energy_meV2": 1100, "phonon_energy_below_which_half_of_lambda_lies_meV": 27, "highest_phonon_energy_meV": 90}, "ground_state": {"method": "r²SCAN", "program": "dft", "energy_above_hull_meV_per_atom": 37, "magnetic_order": "none"}, "notes_on_the_results": {"notes": ["The values aren't for the structure given, but for the one to which it relaxes again in PBEsol without spin–orbit coupling, where its volume is 1.9% smaller.", "The anisotropic transition temperature is from equations that let the gap vary over the Fermi surface, and follow the density of states away from the Fermi level. At a quarter of that temperature, the middle 90% of the states at the Fermi level have gaps of 1.33 to 1.95 meV, a spread of 37% of their mean.", "With an eighth of the points on the mesh for the Fermi surface, λ comes out 2% lower, and the transition 0.6 K lower. The full mesh's density of states is within 3% of the converged one. The phonons' own mesh wasn't refined. The phonons were calculated directly at none of the wavevectors that would double the primitive cell, so an instability there could be missed.", "The remaining notes are on the crystal's structure and ground state.", "Another structure of this formula, one from Alexandria in space group Cmmm, lies 6 meV per atom below the crystal."]}, "run_times": {"this_property": ["PBEsol single point, 2 runs (8 atoms): 4 s (108 k-points) and 6 s (1,024 k-points) on 4 vCPUs (AMD EPYC).", "PBEsol relaxation (8 atoms, 500 k-points, 4 steps): 7 s on 4 vCPUs (AMD EPYC).", "PBEsol+SOC DFPT electron–phonon coupling with its ground state, Boltzmann resistivity and Eliashberg equations (8 atoms, 9×9×9 k-mesh, 3×3×3 q-mesh, 20×20×20 fine k- and q-mesh): 1.9 h on 60 vCPUs (Intel Xeon).", "Together these used 116 vCPU-hours."]}}